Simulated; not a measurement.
{"formula": "ZrFe2", "space_group": "Fd-3m", "property": "plasma frequency and Fermi velocity", "method": {"name": "r²SCAN", "program": "The DFT code and BoltzTraP2 26.3.1", "known_error": "In our tests on 28 metals, its plasma frequencies missed the measured ones by 13% in the median and were mostly too high, most of all in the magnets Fe and FeSn, at 1.7 and 2.6 times the measured."}, "notes": ["BoltzTraP2 interpolated the bands from 84 irreducible k-points. The sums over the Fermi surface are at 300 K, without spin–orbit coupling. The plasma frequency is Drude's, unscreened. All electrons are taken to have one mean free path λ, which isn't calculated. Correlations that make electrons heavier are left out.", "These are the figures of the magnetic order that is given, and can change much with that order.", "The remaining notes are on the crystal's structure and ground state.", "r²SCAN can give a metal moments that are too large, or that the real one lacks, and can choose the wrong order."], "structure": {"origin_choice": 2, "cell": {"a": 7.1}, "sites": [["Zr", "8a", 0.125, 0.125, 0.125], ["Fe", "16d", 0.5, 0.5, 0.5]], "relaxed_in": "r²SCAN", "starting_structure": "a measured one from the Crystallography Open Database"}, "values": {"plasma_frequency_eV": 3.82, "rms_fermi_velocity_1e5_m_per_s": 3.65, "resistivity_times_mean_free_path_1e-16_ohm_m2": 13.2, "spin_polarisation_of_current_percent": 17}, "ground_state": {"method": "r²SCAN", "program": "dft", "energy_above_hull_meV_per_atom": 0, "magnetic_order": "ferrimagnetic"}, "notes_on_the_results": {"notes": ["The mean plasma frequency is 2.93 eV for the majority spin and 2.46 eV for the minority spin, which add in squares. In these sums the two spins have 0.36 and 0.27 states per eV and atom, with root-mean-square velocities of 3.71 and 3.58 × 10⁵ m/s. With one relaxation time, the current's spin polarisation is 17%, in favour of the majority spin."]}, "run_times": {"this_property": ["r²SCAN single point with band energies, 2 runs (6 atoms, 1,024 k-points, spin-polarised): 12 s (bands at 35 k-points) and 14 s (bands at 84 k-points) on 4 vCPUs (AMD EPYC).", "r²SCAN single point with band energies (6 atoms, 1,024 k-points, bands at 320 k-points, spin-polarised): 22 s on 16 vCPUs (AMD EPYC).", "BoltzTraP2, band interpolation and Boltzmann transport, 2 runs (6 atoms, 8 bands): 5 s (84 irreducible k-points) and 6 s (35 irreducible k-points) on 4 vCPUs (Intel Xeon).", "Together these used 8.3 vCPU-minutes."]}}